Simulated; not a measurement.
{"formula": "LaAu2Zn6", "space_group": "P4/mmm", "property": "orbital make-up of the electronic states", "method": {"name": "r²SCAN, with Löwdin's projections of the states", "program": "our DFT code", "known_error": "In our tests on 61 crystals, our DFT code and VASP agreed within 0.05 eV on a centre and 1 point on a share nine times in ten, but another choice of orbitals often changes a share by 10 to 60% of itself, and typically moves a centre by 0.1 eV, or by 0.3 for an early metal's d and 0.7 for a metal's p."}, "notes": ["Our DFT code projects the states on free atoms' orbitals, made orthogonal by Löwdin's method, and our own script averages over energy, so counts and shares are approximate.", "A shell's centre is the mean energy of the middle 80% of its filled states, over all its element's atoms, and its marks are the means around their 10% and 90% points. Its count includes its share of the bonds, so a formally empty shell has one too.", "In our tests against measurement (in arXiv:1505.05245 and arXiv:2007.11150), r²SCAN put the d states of Zn and Cd 1.6 to 3.2 eV too high.", "Energies are from the Fermi level, and states are counted down to −12 eV, or −17 for La 5d and Zn 3d. A shell may have gaps between its marks, so its centre is a mean and needn't be a level. Weight in a distant band can pull a mark far out, and the centre too.", "Densities of states are of both spins, and are converged to about 5%, except beside narrow peaks and in dips. Those at the Fermi level are averaged over about 0.1 eV, so beside a steep edge they take in its tail.", "The d shell of La is wide enough to take in part of the neighbours' states, so its weight in the filled states and at the Fermi level can be too high.", "The f shell of La is empty in the free atom, so its count is mixed in from other states, and its weight in the filled states and at the Fermi level depends much on the projection.", "These states are calculated without spin–orbit coupling, which would split Au 5d."], "caution": "Some of these results are doubtful; see the notes after them.", "structure": {"cell": {"a": 4.233, "c": 8.971}, "sites": [["La", "1a", 0, 0, 0], ["Au", "2h", 0.5, 0.5, 0.1523], ["Zn", "1b", 0, 0, 0.5], ["Zn", "1d", 0.5, 0.5, 0.5], ["Zn", "4i", 0, 0.5, 0.3214]], "relaxed_in": "r²SCAN", "starting_structure": "a calculated one from the Alexandria database"}, "values": {"filled_shells": {"La 5d": {"electrons_per_atom": 2.4, "centre_eV": -2.52, "lower_mark_eV": -6.3, "upper_mark_eV": -0.3}, "La 4f": {"electrons_per_atom": 0.2, "centre_eV": -2.03, "lower_mark_eV": -5.6, "upper_mark_eV": -0.2}, "Au 5d": {"electrons_per_atom": 9.7, "centre_eV": -5.11, "lower_mark_eV": -6.5, "upper_mark_eV": -3.9}, "Zn 3d": {"electrons_per_atom": 10.0, "centre_eV": -7.78, "lower_mark_eV": -8.4, "upper_mark_eV": -7.2}}, "states_at_the_fermi_level_per_eV_per_atom": 0.31, "mean_states_per_eV_per_atom_in_ranges_from_the_fermi_level": {"−1.5 to 0 eV": 0.35, "−0.3 to 0 eV": 0.31, "0 to 0.3 eV": 0.32, "0 to 1.5 eV": 0.37}, "shares_at_the_fermi_level_percent": {"La 5d": 28, "Au 5d": 5, "La 4f": 4, "Zn 3d": 1, "the rest": 63}, "states_at_the_fermi_level_per_eV_per_atom_of_its_element": {"La 5d": 0.79, "La 4f": 0.11, "Au 5d": 0.064, "Zn 3d": 0.005}}, "ground_state": {"method": "r²SCAN", "program": "our DFT code", "energy_above_hull_meV_per_atom": 67, "magnetic_order": "none"}, "notes_on_the_results": {"notes": ["Within 1.5 eV of the Fermi level the density of states, per eV and atom and averaged over about 0.1 eV, is highest (0.48) at the upper end of that range. Within 1.5 eV of the Fermi level it is lowest (0.30) at +0.35 eV.", "The rest of the states lies in shells that aren't named, such as most elements' outer s, or in no orbital, as between the atoms. At the Fermi level it is so large that the named shells are a poor description. Most metals' empty p shells aren't projected on, so their neighbours' counts and shares take in part of that weight."]}, "run_times": {"this_property": ["Our DFT code, r²SCAN single point with density of states (9 atoms, 324 k-points, 2,048-point k-mesh for the density of states): 17 s on 16 vCPUs (AMD EPYC)."]}}